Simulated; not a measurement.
{"formula": "Sc3PdAl12", "space_group": "P4/mmm", "property": "Bader charges", "method": {"name": "r²SCAN, with Bader's analysis of the density", "program": "our DFT code", "known_error": "In our tests on over 100 crystals, our DFT code's and VASP's mean charges of an element differed by 0.01 e in the median, and by about 0.3 e at most, in perchlorates, where our DFT code's match a calculation with all the electrons."}, "notes": ["Sites are numbered by element in the order of the structure's list, and are given only where an element's atoms differ by 0.05 e or more.", "A Bader charge is not an oxidation state: in a salt it's usually smaller, and in an alloy it also counts how the atoms share the space.", "Our own script averages the atoms' charges, and gives any maximum of the density on a bond between two like atoms of a non-metal or metalloid to those atoms.", "Electrons between the atoms, as in an electride, count as an atom's unless the density has a maximum there."], "structure": {"cell": {"a": 4.053, "c": 16.152}, "sites": [["Sc", "1a", 0, 0, 0], ["Sc", "2g", 0, 0, 0.2538], ["Pd", "1b", 0, 0, 0.5], ["Al", "1c", 0.5, 0.5, 0], ["Al", "1d", 0.5, 0.5, 0.5], ["Al", "2h", 0.5, 0.5, 0.2556], ["Al", "4i", 0, 0.5, 0.1273], ["Al", "4i", 0, 0.5, 0.3849]], "relaxed_in": "r²SCAN", "starting_structure": "a calculated one from the Alexandria database"}, "values": {"mean_charges_e": {"Sc": 1.26, "Pd": -1.84, "Al": -0.16}, "charges_of_unlike_sites_e": {"Al1": -0.4, "Al2": -0.11, "Al3": -0.32, "Al4": -0.45, "Al5": 0.25}, "mean_basin_volumes_Å3": {"Sc": 11.5, "Pd": 23.4, "Al": 17.3}}, "ground_state": {"method": "r²SCAN", "program": "our DFT code", "energy_above_hull_meV_per_atom": 50, "magnetic_order": "none"}, "run_times": {"this_property": ["Our DFT code, r²SCAN single point with Bader charges (16 atoms, 768 k-points): 12 s on 16 vCPUs (AMD EPYC)."]}}